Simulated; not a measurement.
{"property": "core-level binding energies and their shifts (XPS)", "surface": "α-cristobalite SiO₂(101) with 4.9 single silanols per nm²", "species": "MeCHO (acetaldehyde), adsorbed whole. No atom of it is within bonding distance of the surface. It accepts 2 hydrogen bonds.", "structure_from": "r²SCAN+rVV10 in our DFT code relaxed it, after a search with a learned potential. It's the lowest structure found in which the adsorbate stays whole, but the search also met a lower product of a reaction. In that functional it lies at -0.74 eV from the clean slab and the free adsorbate.", "series": ["Core levels after adsorption of aldehydes and ketones on α-cristobalite SiO₂(101) with 4.9 single silanols per nm², changing the groups on the carbonyl", "Core levels after adsorption of MeCHO on hydroxylated crystalline oxides, changing the oxide", "Core levels after adsorption of MeCHO on the metals, nitrides and oxides that meet in selective deposition, changing the surface"], "slab": "The slab was cut from the bulk crystal, with two sheets of tetrahedra. Its lowest layers are held at the bulk's places, and their cut bonds are capped with H. Its top was annealed with the learned potential PET-MAD-S 1.6, and r²SCAN+rVV10 then chose among several forms. Here its cell has 65 O, 32 Si, 20 H and 2 C in all, on 1.63 nm², which makes 0.61 of the added species per nm².", "definition": "A binding energy is the energy that takes one electron out of that atom's core shell, with the other electrons relaxed and the nuclei held, as in the main line of an X-ray photoelectron spectrum (XPS). It counts from the clean face's vacuum level, with the substrate's own lines held where they are on the clean face, as spectra are aligned in practice. A measured spectrum counts from the sample's Fermi level, and so lies several eV lower, so it's the distances between the lines here, the substrate's included, that compare with one. A shift is this line less the other, so that a positive one is a higher binding energy. Its initial-state part is the change in the depth of the shell's Kohn–Sham level without a hole, and its final-state part is the rest, which is negative where the hole is better screened. Satellites, multiplets and vibrations are left out.", "method": "Plane-wave PAW DFT in VASP 6.6.1, in r²SCAN, HSE06 and PBEsol, all on that one structure, with a cutoff of 450 eV, real-space projectors, Gaussian smearing of 0.05 eV, the Γ point, and the Coulomb kernel cut off across the vacuum. The PAW files are O, Si_GW, H and C. Each energy is the difference of two self-consistent total energies, with and without the hole (ΔSCF). The hole is spherical and has no spin, and the rest of the core is frozen. The runs have no spin. The electron leaves the slab. Our own classical correction turns the thin slab, with a hole in every cell, into a thick solid with one hole. It treats the hole as a charge in a layered dielectric (after Komsa and Pasquarello, Phys. Rev. Lett. 110, 095505, 2013), whose permittivity is the slab's own answer to a field in r²SCAN. With a hole the bands' fillings are held, with few or no empty bands, so VASP's warnings of too few bands and of their order are expected. The energy is minimised until a step gains under 3 meV, or for at most 16 steps (twice, if those still gain over 30), in PBEsol from the ground state's orbitals, and then in each other functional from the last one's. That aims at the state which grows out of the ground state, though where the hole pulls an empty level down, electrons can drift into it. Charges are Bader's, from critic2, and count the hole's own. They're only a rough guide to a shift, since a hole makes its atom's basin swell, and the border between two atoms of one element moves easily. So a species' gain of Bader electrons overstates what the hole draws from the slab, most of all where its atom is bonded to the surface. A bond here is a distance within about 0.4 Å of the sum of two covalent radii.", "scale": "The calculation gives only differences, so each functional is made to match one measured line of each element, which no shift depends on: O 1s at 539.9 eV in H2O gas (as given by Ozaki et al., 2016); C 1s at 290.84 eV in CH4 gas (as given by Wang and Chong, 2025); Si 2p3/2 at 107.1 eV in SiH4 gas (our estimate from the 107.3 eV that Ozaki et al., 2016 give for Si 2p, which we take for the doublet's centre).", "known_errors": "Our lab check was on OH, water and small molecules on oxides, half of them on TiO₂. r²SCAN missed 14 measured shifts between two lines of one element in one sample by 0.30 eV on average, or 11% of their mean size (HSE06 by 0.31 eV and PBEsol by 0.29 eV), and by 1.1 at most, and had the right sign in 14 of the 14 of 0.2 eV or more. It missed 4 distances between lines of unlike elements by 0.34 eV on average, or 0.16% (HSE06 by 0.26 eV and PBEsol by 0.53 eV), and by 0.5 at most. That met our own marks. It had no case like this one, with such a species on this sort of substrate, so these values' errors may be larger. On the molecules by which we chose the PAW files, r²SCAN's shifts differed on average from those of all-electron PySCF, whose whole core relaxes, by 0.03 eV for O (2%; 8 molecules; 0.05 eV in the final-state part alone), 0.05 eV for C (1%; 10 molecules; 0.03 eV in the final-state part alone) and 0.18 eV for Si (7%; 6 molecules; 0.11 eV in the final-state part alone). In tests on a few insulators and semiconductors, a line moved by 0.03 eV on average and 0.16 at most with the holes twice as far apart, at the same coverage (21 holes, in PBEsol); by 0.03 eV on average and 0.10 at most with a thicker slab (9 holes, in PBEsol); by 0.01 eV on average and 0.08 at most with a finer k-mesh (15 holes, in PBEsol); by 0.03 eV on average and 0.13 at most with a cutoff of 600 eV and exact projectors (9 holes, in r²SCAN). Between our thin slabs of one compound, the distance of the substrate's own lines from each other varies by up to about 0.4 eV (0.7 in SrTiO₃). No shift of a surface species from a free molecule was checked against measurements, and such a one also has the error of the face's vacuum level. The lines are for this coverage, and include the field of the species in the other cells. In three PBEsol tests outside metals, a quarter of the coverage moved a line by 0.14 to 0.37 eV, or 14 to 27% of the species' change to the vacuum level. A line also depends on its structure: bonds 0.02 Å shorter moved one molecule's Hf 4f by 0.22 eV.", "substrate": {"about": "Its own lines are of a hole on one atom near the clean slab's middle, which is only 4 Å under its outermost atoms, moved by their initial-state shifts to the mean of that element's atoms there.", "binding_energy_eV": {"Si 2p3/2": {"r²SCAN": 108.64, "HSE06": 108.69, "PBEsol": 108.4}, "O 1s": {"r²SCAN": 537.97, "HSE06": 537.95, "PBEsol": 537.94}}, "electronic_permittivity_in_the_slab's_middle_in_r²SCAN": 2.2, "change_of_the_vacuum_level_from_the_clean_face's_in_r²SCAN_eV": -0.45}, "lines": [{"line": "O 1s", "atom": "O1", "which_is": "O in MeCHO (which has no bond to the surface), bonded to C", "atoms_like_it_with_itself": 1, "bond_lengths_ang": {"C": [1.22]}, "hydrogen_bonds": ["accepted from O, 1.75 Å from the H", "accepted from O, 1.81 Å from the H"], "height_over_the_clean_face's_outermost_heavy_atom_ang": 1.3, "doubt": "Its energy was slow to settle, probably as electrons drifted into a level that the hole pulls down. So every functional's value may include some or all of that transfer, and a measured line may be split, or lie higher. ", "binding_energy_eV": {"r²SCAN": 538.9, "HSE06": 538.92, "PBEsol": 538.95}, "shifts": [{"from": "the substrate's own line", "eV": {"r²SCAN": 0.93, "HSE06": 0.97, "PBEsol": 1.01}, "initial-state_part_in_r²SCAN_eV": 0.85, "final-state_part_in_r²SCAN_eV": 0.08}, {"from": "free MeCHO's O bonded to C", "eV": {"r²SCAN": 0.45, "HSE06": 0.46, "PBEsol": 0.39}, "initial-state_part_in_r²SCAN_eV": 1.5, "final-state_part_in_r²SCAN_eV": -1.05}], "in_r²SCAN": {"bader_charge_without_and_with_the_hole_e": [-1.19, -0.69], "species'_gain_of_bader_electrons_with_the_hole": 0.15, "correction_for_the_hole's_images_already_included_eV": 2.2}}, {"line": "C 1s", "atom": "C2", "which_is": "C in MeCHO (which has no bond to the surface), bonded to H, O and C", "atoms_like_it_with_itself": 1, "bond_lengths_ang": {"H": [1.1], "O": [1.22], "C": [1.48]}, "height_over_the_clean_face's_outermost_heavy_atom_ang": 1.7, "rerun": "So r²SCAN and HSE06 were run again from r²SCAN's own ground state, which stops sooner, with less of that transfer, and those are the values here. Where a transfer is real, the first value may be the better one. PBEsol's correction for the images takes the new dipole too. At first r²SCAN gave 294.16 eV.", "doubt": "Its energy was slow to settle, probably as electrons drifted into a level that the hole pulls down. So every functional's value may include some or all of that transfer, and a measured line may be split, or lie higher. ", "binding_energy_eV": {"r²SCAN": 294.33, "HSE06": 294.52, "PBEsol": 294.15}, "shifts": [{"from": "free MeCHO's C bonded to H, O and C", "eV": {"r²SCAN": 0.26, "HSE06": 0.35, "PBEsol": 0.12}, "initial-state_part_in_r²SCAN_eV": 1.34, "final-state_part_in_r²SCAN_eV": -1.08}], "in_r²SCAN": {"bader_charge_without_and_with_the_hole_e": [0.98, 0.0], "species'_gain_of_bader_electrons_with_the_hole": 0.21, "correction_for_the_hole's_images_already_included_eV": 2.19}}, {"line": "C 1s", "atom": "C3", "which_is": "C in MeCHO (which has no bond to the surface), bonded to 3 H and C", "atoms_like_it_with_itself": 1, "bond_lengths_ang": {"H": [1.09, 1.09, 1.09], "C": [1.48]}, "height_over_the_clean_face's_outermost_heavy_atom_ang": 1.6, "binding_energy_eV": {"r²SCAN": 291.45, "HSE06": 291.47, "PBEsol": 291.39}, "shifts": [{"from": "free MeCHO's C bonded to 3 H and C", "eV": {"r²SCAN": -0.03, "HSE06": -0.03, "PBEsol": -0.09}, "initial-state_part_in_r²SCAN_eV": 0.74, "final-state_part_in_r²SCAN_eV": -0.77}], "in_r²SCAN": {"bader_charge_without_and_with_the_hole_e": [-0.01, -1.13], "species'_gain_of_bader_electrons_with_the_hole": 0.07, "correction_for_the_hole's_images_already_included_eV": 2.23}}], "agreement_of_the_functionals": {"shifts_whose_sign_they_agree_on": 3, "shifts_whose_sign_they_disagree_on": 0, "other_shifts_within_0.1_eV_of_zero_in_one_or_more": 1, "their_mean_span": "0.11 eV, or 27% of the shifts' mean size"}, "clean_face's_top_atoms'_binding_energies_in_r²SCAN_eV": ["O bonded to H and Si, 0.3 Å deep: 538.52", "O bonded to 2 Si, 1.3 Å deep: 538.13", "O bonded to 2 Si, 1.9 Å deep: 538.04", "O bonded to 2 Si, 2.9 Å deep: 537.98"], "structure": {"about": "In Å, with z along the outward normal. The atoms with lines are numbered, and the rest of the species and the slab's nearest atoms follow.", "cell_ang": [[12.857, 0.0, 0.0], [-2.052, 12.692, 0.0], [0.0, 0.0, 21.0]], "atoms": ["O1 0.00 0.00 0.00", "C2 0.22 -1.14 0.38", "C3 -0.75 -2.25 0.30", "H -1.70 -1.94 -0.14", "H -0.91 -2.66 1.30", "H -0.31 -3.05 -0.29", "H 1.20 -1.37 0.83", "H -1.28 0.74 -0.93", "H 1.27 1.05 -0.73", "O 2.07 -2.10 -1.52", "O -1.80 1.22 -1.61", "O 1.99 1.59 -1.10", "H 2.97 -1.88 -1.26", "O -2.19 -3.25 -2.59", "O 0.33 -3.05 -3.26", "O -1.04 -0.89 -3.07", "Si -1.14 -2.44 -3.52", "Si 1.88 -2.68 -3.03"]}, "run_times": ["the ground state of a slab in VASP, in PBEsol and then r²SCAN and then HSE06, with its answer to a field (119 atoms): 1,166 s on 16 vCPUs (AMD EPYC).", "a core hole of a slab in VASP, in PBEsol and then r²SCAN and then HSE06, 3 runs (119 atoms): 613 to 1,193 s each on 16 vCPUs (AMD EPYC).", "a core hole of a slab in VASP, in r²SCAN and then HSE06 (119 atoms): 1,306 s on 16 vCPUs (AMD EPYC)."]}